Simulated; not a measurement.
{"formula": "Dy4Te3S4", "space_group": "C2/m", "property": "infrared spectrum", "method": {"name": "r²SCAN+rVV10, from the harmonic vibrations at Γ and the Born charges, with the response to a field in r²SCAN", "program": "our DFT code", "known_error": "In our tests of r²SCAN on 200 measured infrared and Raman lines of 41 crystals, half of the frequencies were within 1.6% and nine in ten within 7%, soft ones worst, but no intensity was compared with a measurement; none of those tests used our PAW files with 4f in the core."}, "notes": ["By symmetry, the optical modes are 7Ag + 8Bg, seen in Raman spectra alone; and 6Au + 9Bu, seen in infrared spectra alone.", "Only a few kinds of bond are examined in naming a mode's motion, so it may also stretch others.", "The lines are at their harmonic, transverse frequencies. Stability away from Γ wasn't calculated. Intensities are areas, averaged over directions and for a mole of the formula as it's written. A relative one has the largest as 100, and is null where symmetry forbids the line. Brackets give the direction of the field that is absorbed. Only the main shares of the kinetic energy are given.", "The values leave out spin–orbit coupling.", "The remaining notes are on the crystal's structure and ground state.", "Dy is calculated as trivalent, with its 4f electrons held in the core, so their moment and levels are left out. Its PAW file is pslibrary's, regenerated with an added f projector that was set by agreement with VASP.", "The gap in r²SCAN+rVV10 is typically 20 to 30% too narrow, by our tests.", "The ground state's values with spin–orbit coupling are our DFT code's without it, plus the changes that VASP finds in r²SCAN, since our DFT code can't add it with our PAW files that hold 4f electrons in the core."], "caution": "Some of these results are doubtful; see the notes after them.", "structure": {"cell": {"a": 6.693, "b": 13.771, "c": 6.68, "beta": 103.2}, "sites": [["Dy", "8j", 0.2394, 0.3394, 0.744], ["Te", "2a", 0, 0, 0], ["Te", "4i", 0.3673, 0, 0.6348], ["S", "4g", 0, 0.2824, 0], ["S", "4h", 0, 0.2113, 0.5]], "relaxed_in": "r²SCAN+rVV10", "starting_structure": "a calculated one from the Materials Project"}, "values": {"infrared_active_lines": 15, "strongest_line_cm-1": 246, "its_intensity_km_per_mol": 1513, "total_intensity_km_per_mol": 4131, "highest_polar_longitudinal_frequency_cm-1": 328, "lines": [{"frequency_cm-1": 6, "symmetry": "Bu (⊥ b)", "relative_intensity": 5, "raman_active": false, "kinetic_energy": "Te 93%"}, {"frequency_cm-1": 70, "symmetry": "Bu (⊥ b)", "relative_intensity": 0, "raman_active": false, "kinetic_energy": "Dy 58%, Te 37%"}, {"frequency_cm-1": 71, "symmetry": "Ag", "relative_intensity": null, "raman_active": true, "kinetic_energy": "Te 99%"}, {"frequency_cm-1": 73, "symmetry": "Bu (⊥ b)", "relative_intensity": 5, "raman_active": false, "kinetic_energy": "Te 53%, Dy 44%"}, {"frequency_cm-1": 76, "symmetry": "Bg", "relative_intensity": null, "raman_active": true, "kinetic_energy": "Dy 93%"}, {"frequency_cm-1": 78, "symmetry": "Bg", "relative_intensity": null, "raman_active": true, "kinetic_energy": "Te 68%, Dy 32%"}, {"frequency_cm-1": 81, "symmetry": "Au (∥ b)", "relative_intensity": 1, "raman_active": false, "kinetic_energy": "Dy 90%"}, {"frequency_cm-1": 81, "symmetry": "Bu (⊥ b)", "relative_intensity": 9, "raman_active": false, "kinetic_energy": "Te 74%, Dy 23%"}, {"frequency_cm-1": 82, "symmetry": "Bg", "relative_intensity": null, "raman_active": true, "kinetic_energy": "Dy 69%, Te 28%"}, {"frequency_cm-1": 91, "symmetry": "Bg", "relative_intensity": null, "raman_active": true, "kinetic_energy": "Dy 95%"}, {"frequency_cm-1": 94, "symmetry": "Au (∥ b)", "relative_intensity": 7, "raman_active": false, "kinetic_energy": "Te 83%, Dy 16%"}, {"frequency_cm-1": 96, "symmetry": "Ag", "relative_intensity": null, "raman_active": true, "kinetic_energy": "Dy 93%"}, {"frequency_cm-1": 132, "symmetry": "Au (∥ b)", "relative_intensity": 8, "raman_active": false, "kinetic_energy": "Dy 62%, Te 38%"}, {"frequency_cm-1": 133, "symmetry": "Ag", "relative_intensity": null, "raman_active": true, "kinetic_energy": "Dy 93%"}, {"frequency_cm-1": 135, "symmetry": "Bu (⊥ b)", "relative_intensity": 5, "raman_active": false, "kinetic_energy": "Te 75%, Dy 24%"}, {"frequency_cm-1": 145, "symmetry": "Ag", "relative_intensity": null, "raman_active": true, "kinetic_energy": "Dy 93%"}, {"frequency_cm-1": 146, "symmetry": "Au (∥ b)", "relative_intensity": 6, "raman_active": false, "kinetic_energy": "Dy 57%, Te 39%"}, {"frequency_cm-1": 189, "symmetry": "Ag", "relative_intensity": null, "raman_active": true, "kinetic_energy": "Te 94%", "motion": "stretches Te–Te"}, {"frequency_cm-1": 208, "symmetry": "Bu (⊥ b)", "relative_intensity": 47, "raman_active": false, "kinetic_energy": "S 91%", "motion": "stretches Dy–S"}, {"frequency_cm-1": 216, "symmetry": "Ag", "relative_intensity": null, "raman_active": true, "kinetic_energy": "S 94%", "motion": "stretches Dy–S"}, {"frequency_cm-1": 222, "symmetry": "Au (∥ b)", "relative_intensity": 5, "raman_active": false, "kinetic_energy": "S 90%", "motion": "stretches Dy–S"}, {"frequency_cm-1": 223, "symmetry": "Bg", "relative_intensity": null, "raman_active": true, "kinetic_energy": "S 98%", "motion": "stretches Dy–S"}, {"frequency_cm-1": 230, "symmetry": "Bu (⊥ b)", "relative_intensity": 30, "raman_active": false, "kinetic_energy": "S 93%", "motion": "stretches Dy–S"}, {"frequency_cm-1": 243, "symmetry": "Ag", "relative_intensity": null, "raman_active": true, "kinetic_energy": "S 88%", "motion": "stretches Dy–S"}, {"frequency_cm-1": 246, "symmetry": "Bu (⊥ b)", "relative_intensity": 100, "raman_active": false, "kinetic_energy": "S 84%, Dy 16%", "motion": "stretches Dy–S"}, {"frequency_cm-1": 252, "symmetry": "Au (∥ b)", "relative_intensity": 45, "raman_active": false, "kinetic_energy": "S 89%", "motion": "stretches Dy–S"}, {"frequency_cm-1": 258, "symmetry": "Bg", "relative_intensity": null, "raman_active": true, "kinetic_energy": "S 95%", "motion": "stretches Dy–S"}, {"frequency_cm-1": 318, "symmetry": "Bg", "relative_intensity": null, "raman_active": true, "kinetic_energy": "S 97%", "motion": "stretches Dy–S"}, {"frequency_cm-1": 326, "symmetry": "Bu (⊥ b)", "relative_intensity": 1, "raman_active": false, "kinetic_energy": "S 98%", "motion": "stretches Dy–S"}, {"frequency_cm-1": 329, "symmetry": "Bg", "relative_intensity": null, "raman_active": true, "kinetic_energy": "S 98%", "motion": "stretches Dy–S"}]}, "ground_state": {"method": "r²SCAN+rVV10", "program": "our DFT code", "energy_above_hull_meV_per_atom": 0, "magnetic_order_without_4f_moments": "none"}, "notes_on_the_results": {"notes": ["The Born charges, as means over directions and each element's atoms, are 3.89 for Dy, −1.57 for Te and −2.71 for S. A line's dipole needn't follow from the mean Born charges, since their principal values run from −3.38 to 0.79 for Te and from −3.24 to −2.25 for S.", "The polar mode at 6 cm⁻¹ is so soft that a small error in the forces would move it far.", "The lowest vibration at Γ, at 6 cm⁻¹, is too near zero to tell whether the crystal would distort."]}, "run_times": {"this_property": ["Our DFT code, r²SCAN+rVV10 finite-difference Γ-point phonons with their ground state (11 atoms, 60 k-points): 5.3 min on 16 vCPUs (AMD EPYC).", "Our DFT code, r²SCAN DFPT permittivity and Born charges with their ground state (11 atoms, 60 k-points, 96-point k-mesh for the field's response in a reduced basis, 1,280-point k-mesh for the sum of the electric susceptibility): 3.3 min on 16 vCPUs (AMD EPYC).", "Together these used 2.3 vCPU-hours."]}}